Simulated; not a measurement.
{"formula": "VPO4", "space_group": "Pnma", "property": "electronic permittivity and Born charges", "method": {"name": "HSE06 perturbation theory, with the ions held, on the structure from r²SCAN+U (U = 1 eV on V), in its magnetic order", "program": "dft", "known_error": "In our tests of HSE06 on 15 magnetic insulators, beside four in which it gave no value or didn't finish, the electronic permittivity was typically 6% from the measured one, and no crystal's mean error was much over 10%, except in two compounds of Eu, whose values were 20 and 51% too high."}, "notes": ["The indices and the reflectance, at normal incidence, hold well below the gap and above the vibrations, and the polarisability is by Clausius and Mossotti's relation. A single permittivity is a mean over directions, and the single index and the reflectance follow from the mean electronic permittivity. The principal indices are listed lowest first, and the birefringence is their spread.", "Tensors have x along a and y in the plane of a and b, and a Born tensor is that of the atom at its site's listed position, with a row for each direction of the field. An element's sites are numbered in the structure's order.", "The structure's stability wasn't tested in HSE06.", "The remaining notes are on the crystal's structure and ground state.", "In our tests on oxides, the gap in r²SCAN with a U missed measured ones by 0.5 eV on average, and was about as often too wide as too narrow.", "r²SCAN+U can choose the wrong magnetic order, or give one to a crystal that really has none."], "caution": "Some of these results are doubtful; see the notes after them.", "structure": {"cell": {"a": 9.925, "b": 5.793, "c": 4.873}, "sites": [["V", "4c", 0.2321, 0.25, 0.0227], ["P", "4c", 0.4041, 0.25, 0.5899], ["O", "4c", 0.0538, 0.25, 0.8552], ["O", "4c", 0.3762, 0.25, 0.2855], ["O", "8d", 0.1692, 0.5451, 0.2396]], "relaxed_in": "r²SCAN+U (U = 1 eV on V)", "starting_structure": "a calculated one from the Alexandria database"}, "values": {"electronic_permittivity": 3.28, "refractive_index": 1.81, "principal_refractive_indices": [1.75, 1.826, 1.856], "birefringence": 0.106, "reflectance_below_the_gap": 0.083, "electronic_polarisability_Å3_per_formula_unit": 7.22, "electronic_permittivity_tensor": [[3.45, 0, 0], [0, 3.06, 0], [0, 0, 3.33]], "born_charges_e": [{"site": "V", "mean": 3.63, "tensor": [[3.91, 0, 0.44], [0, 3.29, 0], [0.17, 0, 3.69]]}, {"site": "P", "mean": 3.97, "tensor": [[4.81, 0, 0.43], [0, 3.16, 0], [-0.4, 0, 3.95]]}, {"site": "O1", "mean": -1.99, "tensor": [[-3.79, 0, -0.29], [0, -1.04, 0], [-0.28, 0, -1.14]]}, {"site": "O2", "mean": -1.89, "tensor": [[-1.86, 0, -1.13], [0, -0.97, 0], [-1.0, 0, -2.85]]}, {"site": "O3", "mean": -1.86, "tensor": [[-1.53, 0.27, -0.41], [0.34, -2.22, -0.32], [-0.53, -0.29, -1.83]]}]}, "ground_state": {"method": "r²SCAN+U", "program": "dft", "energy_above_hull_meV_per_atom": 38, "magnetic_order": "antiferromagnetic"}, "notes_on_the_results": {"notes": ["Where the gap without exact exchange is narrow or closed, as it is here, HSE06's electronic permittivity can be far off.", "The remaining notes are on the crystal's structure and ground state.", "The crystal lies 38 meV per atom above another structure of this formula, a measured one (COD 8103857) in space group Cmcm."]}, "run_times": {"this_property": ["HSE06 single point (24 atoms, 36 k-points, spin-polarised): 5.9 min on 16 vCPUs (Intel Xeon).", "HSE06 DFPT permittivity and Born charges with their ground state (24 atoms, 36 k-points, further k-points of its own for the field's response, spin-polarised): 8.5 min on 32 vCPUs (Intel Xeon).", "Together these used 6.1 vCPU-hours."]}}